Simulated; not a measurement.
{"material": "amorphous Si oxynitride with 76% N", "nominal_atomic_percent": {"N": 44.97, "O": 14.2, "Si": 40.83}, "how_its_cells_were_made": "The learned potential PET-MAD-S 1.6 cooled 6 melts of about 98 atoms (starting temperature 4000 to 4300 K) at 87 to 94 K/ps, with its pressure corrected to DFT's, to 45% of their starting temperature, and then to 300 K in a few ps. VASP, in r²SCAN+rVV10 without spin, then relaxed each glass's atoms and volume at 0 K. Springs kept the hot anions from pairing. So fast a quench leaves more disorder than a real glass has, and the composition may really crystallise or unmix.", "cell": "Number 2 of 6. One cell's values scatter about the glass's.", "atoms_in_the_cell": {"N": 44, "O": 14, "Si": 40}, "structure": {"method": "A learned potential's quench, last relaxed in r²SCAN+rVV10 by our DFT code.", "cubic_cell_side_angstrom": 10.252, "positions_angstrom": {"N": [[2.81, 0.39, 7.61], [3.49, 1.22, 1.76], [1.8, 0.2, 10.15], [5.42, 7.88, 8.92], [7.69, 8.35, 9.57], [9.46, 0.06, 0.13], [6.74, 0.74, 9.13], [6.34, 6.44, 0.79], [4.16, 9.5, 4.53], [9.08, 0.01, 4.08], [8.16, 1.7, 1.65], [4.45, 4.01, 0.46], [10.14, 2.3, 5.28], [0.17, 2.29, 0.1], [7.64, 3.42, 9.78], [5.93, 9.33, 1.14], [8.05, 8.19, 4.87], [1.49, 0.16, 5.05], [6.56, 0.45, 4.06], [8.39, 5.79, 9.51], [5.29, 1.12, 6.49], [10.23, 4.83, 0.49], [2.31, 4.03, 4.14], [6.08, 7.6, 3.34], [4.56, 2.28, 3.93], [10.15, 4.43, 3.68], [2.3, 9.01, 2.47], [5.07, 4.48, 2.75], [0.63, 8.75, 7.11], [7.33, 3.09, 3.86], [2.71, 8.2, 8.88], [0.82, 6.16, 8.38], [3.68, 6.7, 0.78], [0.14, 7.81, 10.05], [5.44, 7.04, 5.72], [9.28, 4.09, 7.47], [4.96, 4.38, 5.63], [0.68, 1.05, 2.52], [8.45, 8.25, 1.94], [4.03, 5.6, 8.29], [7.4, 5.39, 4.51], [6.64, 5.58, 7.86], [0.2, 1.19, 7.7], [5.84, 1.84, 1.48]], "O": [[7.54, 10.02, 6.63], [10.13, 6.38, 5.98], [0.21, 8.0, 4.05], [8.09, 4.77, 2.01], [7.82, 2.21, 7.09], [1.95, 3.71, 1.67], [3.61, 7.04, 3.48], [1.53, 6.27, 2.37], [1.27, 4.3, 6.4], [2.24, 7.9, 5.3], [3.0, 2.48, 6.08], [2.14, 3.79, 9.27], [4.42, 0.01, 9.78], [4.3, 2.75, 8.36]], "Si": [[6.22, 9.28, 9.62], [1.08, 7.85, 8.54], [2.05, 0.31, 1.67], [2.76, 7.32, 2.12], [5.02, 0.78, 4.75], [7.85, 4.5, 8.36], [7.03, 1.7, 2.93], [0.37, 0.89, 9.41], [4.73, 7.85, 4.34], [0.23, 5.26, 7.11], [1.3, 0.11, 6.8], [9.02, 8.7, 0.32], [6.84, 6.82, 9.31], [6.9, 6.97, 4.73], [3.94, 7.08, 9.29], [7.14, 1.9, 0.18], [8.44, 4.41, 3.55], [2.49, 9.21, 4.28], [3.76, 4.08, 9.16], [7.71, 9.86, 5.03], [0.84, 3.69, 4.95], [3.69, 3.41, 4.92], [1.42, 4.73, 2.84], [2.99, 9.86, 9.11], [9.72, 1.29, 1.32], [5.19, 5.67, 6.86], [8.51, 4.55, 0.51], [9.45, 2.41, 6.9], [6.77, 0.99, 7.4], [0.22, 0.94, 4.21], [0.64, 7.76, 5.64], [4.96, 5.47, 1.28], [6.05, 4.25, 4.23], [1.14, 3.64, 0.26], [4.85, 0.4, 1.15], [3.85, 1.7, 7.21], [4.48, 2.91, 2.01], [9.06, 8.58, 3.52], [10.07, 6.18, 9.75], [6.67, 7.88, 1.79]]}}, "density": {"method": "The volume that VASP's r²SCAN+rVV10 gave after the learned potential's quench.", "known_error": "It was 4% from the measured density (root mean square) in 45 oxide glasses and dense films.", "g_per_cm3": 3.03}, "thermal_conductivity": {"method": "Calculated by the harmonic theory of Allen and Feldman, in r²SCAN+rVV10 without spin, by our plane-wave PAW DFT code. That relaxed the cell's atoms again at its volume, to 0.003 eV/Å, and found its force constants by perturbation theory, at 500 eV and Γ. They were interpolated to 4×4×4 wavevectors, with the long-ranged forces of the Born charges. A mode's diffusivity sums its couplings to the others by the heat flux, and we gave that sum's delta function a Gaussian's standard deviation of 1.9 meV, which is four spacings of the lower half of the modes. The modes have Bose–Einstein statistics, and the structure is frozen at every temperature. Anharmonicity, the long free paths of sound waves, any electrons' heat and a film's interfaces are left out.", "known_error": "It usually reads low, and it failed its check on films. For about 55 bulk oxide glasses at room temperature, it gave a median 0.8 of the measured value, and 0.65 to 1.1 for eight in ten. About a quarter of those were measured as diffusivities, which we multiplied by our own heat capacities. For 19 oxide and nitride films the median was 0.8 too, but that range was 0.5 to 1.6, and it predicted the changes between one laboratory's films no better than assuming none. In–Zn and In–Ga–Zn oxides read 0.45 to 0.75, and no oxide of Hf or Zr could be checked. Other temperatures are nearly unchecked, and the cold values can be much lower still, as Si₃N₄'s was at 100 K.", "cautions": ["Some of these results are doubtful; see the notes after them."], "at_300_k_w_per_m_k": 1.4, "along_x_y_and_z_at_300_k_w_per_m_k": [1.44, 1.41, 1.35], "by_temperature_w_per_m_k": {"100 K": 0.497, "150 K": 0.813, "200 K": 1.06, "250 K": 1.25, "300 K": 1.4, "400 K": 1.6, "500 K": 1.72, "600 K": 1.79}, "notes_on_the_results": {"cautions": ["In this cell, halving or doubling the Gaussian changes the value at 100 K by 19%."]}}, "dielectric_response": {"method": "Perturbation theory in r²SCAN+rVV10 by our DFT code, on a shifted 2×2×2 mesh, with the ions' part from the harmonic modes at Γ. One soft mode can dominate that part in a cell.", "known_error": "These weren't themselves checked against measurements. In 356 oxide cells both constants were a median 2% above those of a method in VASP, whose static constant erred by about 25% against measured oxides. That one was 1.6 to 1.8 times too high for five of nine films with much La or Zr, and only 0.4 to 0.6 of the four highest measured constants, those of Nb₂O₅, SrTa₂O₆, LaLuO₃ and a bismuth borate.", "electronic_dielectric_constant": 3.79, "static_dielectric_constant": 7.68, "mean_born_charges_e": {"N": -2.37, "O": -1.97, "Si": 3.3}}, "run_times": ["r²SCAN+rVV10 relaxation, perturbation theory with a field and Allen–Feldman sums in our DFT code (98 atoms): 329 s on 16 vCPUs (AMD EPYC)."]}